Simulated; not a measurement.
{"formula": "LaBiOSe2", "space_group": "P4/nmm", "property": "spin–orbit splittings at the band edges", "method": {"name": "r²SCAN with spin–orbit coupling", "program": "dft", "known_error": "In our tests on 11 semiconductors with no atom heavier than tellurium, r²SCAN's split-off energies were typically 5% under the measured ones (in Carrier and Wei, arXiv:cond-mat/0403409), while its gaps are usually too narrow, and its spin splittings have had only one test against measurement (Sakano et al., arXiv:1205.3005)."}, "notes": ["The bands, and so the gap, were made self-consistent with spin–orbit coupling, with no atom moved.", "The crystal has an inversion, which with time reversal keeps every level twofold, so no band's spins are split.", "Coordinates of k are in the reciprocal axes of the conventional cell.", "The remaining notes are on the crystal's structure and ground state.", "The ground state's two gaps alone don't show whether spin–orbit coupling has inverted the bands.", "Without spin–orbit coupling, the gap in r²SCAN+rVV10 of a compound of Pb, Bi or Po can be far wider than the real one, as it is in PbTe and Bi₂Te₃.", "With spin–orbit coupling a gap in r²SCAN+rVV10 is usually too narrow, unless the bands are inverted, so it needn't be nearer the real one than the gap without."], "caution": "Some of these results are doubtful; see the notes after them.", "structure": {"origin_choice": 2, "cell": {"a": 4.122, "c": 14.644}, "sites": [["La", "2c", 0.25, 0.25, 0.0829], ["Bi", "2c", 0.25, 0.25, 0.6328], ["O", "2a", 0.75, 0.25, 0], ["Se", "2c", 0.25, 0.25, 0.3978], ["Se", "2c", 0.25, 0.25, 0.8121]], "relaxed_in": "r²SCAN+rVV10", "starting_structure": "a calculated one from the Materials Project"}, "values": {"r²SCAN_gap_without_the_coupling_eV": 0.89, "r²SCAN_gap_with_the_coupling_eV": 0.34, "valence_top_at": "near k = (0.47, 0, 0)", "conduction_bottom_at": "near k = (0.47, 0, 0)", "valence_spin_splitting_meV": 0, "valence_spin_splitting_coefficient_α_eV_Å": 0, "conduction_spin_splitting_meV": 0, "conduction_spin_splitting_coefficient_α_eV_Å": 0}, "ground_state": {"method": "r²SCAN+rVV10", "program": "dft", "energy_above_hull_meV_per_atom": 0, "magnetic_order": "none"}, "notes_on_the_results": {"notes": ["In so narrow a gap the coupling may have inverted the bands, which this calculation doesn't check.", "Without the coupling, neither edge is a threefold level that lies clear of the other bands, so no split-off energy is given."]}, "run_times": {"this_property": ["r²SCAN single point, 2 runs (10 atoms): 3 s (32 k-points) and 19 s (243 k-points) on 4 vCPUs (AMD EPYC).", "r²SCAN single point with band energies, 3 runs (10 atoms, 128 k-points): from 7 s (bands at 14 k-points) to 39 s (bands at 79 k-points) on 4 vCPUs (AMD EPYC), summing to 56 s.", "r²SCAN+SOC single point with band energies (10 atoms, 64 k-points, with a search for the band edges): 3.6 min on 16 vCPUs (Intel Xeon).", "Together these used 64 vCPU-minutes."]}}